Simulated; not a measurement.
{"formula": "NdAlGe", "space_group": "I4_1md", "property": "sound speeds, the Debye temperature, and rough estimates of the thermal conductivity", "method": {"name": "Christoffel's equation for sound, starting from the crystal as relaxed in BEEF-vdW", "program": "VASP 6.6.1", "run_in": "BEEF-vdW", "by_quantity": ["Debye temperature, longitudinal speed of sound, transverse speed of sound: BEEF-vdW, from the elastic constants"], "in_general": "The elastic constants, from strained cells in the ground state's own method, give the speeds and the Debye temperature. Cahill's model gives the conductivity of a glass, and Slack's formula a rough one for the crystal, with no scattering calculated and the anharmonicity guessed from Poisson's ratio. In our test on 51 measured crystals, with r²SCAN's elastic constants, Slack's was typically off by a factor of 2.6, either way. The ground state's own program gives the stresses. Our own scripts fit the elastic constants to them, and apply the published formulas.", "caveats": ["Our PAW files hold the 4f electrons of Nd in the core, as those of a trivalent ion, so its 4f moments and levels are left out unless a method treats that shell by name."]}, "structure": {"cell": {"a": 4.274, "c": 14.79}, "sites": [["Nd", "4a", 0, 0, 0], ["Al", "4a", 0, 0, 0.416], ["Ge", "4a", 0, 0, 0.582]], "relaxed_in": "BEEF-vdW", "starting_structure": "a calculated one from the Materials Project"}, "values": {"longitudinal_sound_speed_of_a_polycrystal_in_km/s": 4.97, "shear_sound_speed_of_a_polycrystal_in_km/s": 2.98, "Debye_mean_of_the_sound_speeds_in_km/s": 3.28, "highest_sound_speed_in_any_direction_in_km/s": 5.31, "lowest_sound_speed_in_any_direction_in_km/s": 2.49, "acoustic_impedance_of_a_polycrystal_in_MRayl": 29.8, "Debye_temperature_from_the_elastic_constants_in_K": 346, "least_lattice_thermal_conductivity_at_300_K_by_Cahill's_model_in_W/(m_K)": 0.7, "lattice_thermal_conductivity_at_300_K_by_Slack's_formula_in_W/(m_K)": null}, "notes_on_the_results": {"notes": ["Sound, from the elastic constants by VASP's BEEF-vdW: in a polycrystal 4.97 km/s lengthwise and 2.98 in shear, from a bulk modulus of 77.4 GPa, a shear modulus of 53.2 GPa and a density of 5.99 g/cm³. Its acoustic impedance is 29.8 MRayl.", "The three waves' speeds in km/s are 4.50, 3.39 and 3.10 along a; 5.31, 3.10 and 3.10 along c. Over all directions they range from 2.49 to 5.31.", "Debye temperature: 346 K, from a mean speed of 3.28 km/s, which is over the single crystal's directions and weights the slowest waves most.", "Cahill's model gives 0.70 W/(m K) at 300 K for the conductivity that its lattice would have as a glass, which is roughly the least that it could have.", "In BEEF-vdW it is a metal, whose electrons carry and scatter heat, so Slack's estimate is left out."]}, "run_times": {"this_calculation": ["The learned potential PET-OMat, finite-difference Hessian to precondition DFT's relaxation, 4 runs (6 atoms): 9 to 11 s each on 4 vCPUs (Intel Xeon), summing to 40 s.", "VASP, BEEF-vdW relaxation in a fixed cell for the elastic constants, 4 runs (6 atoms, 16×16×16 k-mesh, 3 steps): 14 to 32 min each on 16 vCPUs, summing to 84 min.", "Together these used 22 vCPU-hours."]}}